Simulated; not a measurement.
{"formula": "PaHBr6", "space_group": "P-1", "property": "band gap", "method": {"name": "HSE06, without phonons or spin–orbit coupling, but for the values that name the coupling", "program": "dft", "known_error": "In our three tests on gaps that end in an empty f level, HSE06 without spin–orbit coupling lay 0 to 1.1 eV above the measured optical gap."}, "notes": ["HSE06's band edges were sought on its k-mesh, at points where the ground state's bands lie at or near their edges, and where its own levels pointed to a narrower gap. So a place that symmetry doesn't fix is usually taken from those bands, and is only rough.", "The change that spin–orbit coupling makes to the gap is from HSE06 made self-consistent with it.", "Coordinates of k are in the reciprocal axes of the conventional cell.", "The remaining notes are on the crystal's structure and ground state.", "Few compounds of Pa have been made, so a missing competing phase is likelier than usual."], "caution": "The crystal's structure or ground state is in some doubt; see the notes after the results.", "values": {"band_gap_eV": 3.29, "gap_type": "indirect", "valence_top_at": "near k = (−0.62, 0.25, 0.05)", "conduction_bottom_at": "zone-boundary point k = (0, 0.5, 0)", "least_direct_gap_eV": 3.33, "least_direct_gap_at": "zone-boundary point k = (0.5, 0, 0)", "band_gap_with_spin_orbit_eV": 3.13, "gap_type_with_spin_orbit": "indirect, but nearly direct", "least_direct_gap_with_spin_orbit_eV": 3.14}, "structure": {"cell": {"a": 6.769, "b": 6.909, "c": 7.349, "alpha": 86.94, "beta": 117.77, "gamma": 121.42}, "sites": [["Pa", "1a", 0, 0, 0], ["H", "1c", 0, 0.5, 0], ["Br", "2i", 0.1478, 0.4215, 0.2227], ["Br", "2i", 0.1496, 0.2316, 0.7385], ["Br", "2i", 0.4942, 0.1003, 0.2539]], "relaxed_in": "r²SCAN+rVV10", "starting_structure": "a calculated one from the Alexandria database"}, "ground_state": {"method": "r²SCAN+rVV10", "program": "dft", "energy_above_hull_meV_per_atom": 13, "band_gap_eV": 2.15, "band_gap_with_spin_orbit_eV": 1.98, "magnetic_order": "none"}, "notes_on_the_results": {"notes": ["The remaining notes are on the crystal's structure and ground state.", "The crystal's relaxation moved far from the starting structure."]}, "run_times": {"this_property": ["HSE06 single point with band energies, 2 runs (8 atoms): 70 s (3×3×3 k-mesh, bands at 5 k-points) and 73 s (48 k-points, bands at 7 k-points) on 16 vCPUs.", "HSE06+SOC single point with band energies (8 atoms, 3×3×3 k-mesh, bands at 5 k-points): 7.5 min on 16 vCPUs (Intel Xeon).", "Together these used 2.6 vCPU-hours."]}}